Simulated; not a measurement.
{"formula": "Fe3Sn", "space_group": "Pm-3m", "property": "relaxed structure and formation energy", "method": {"name": "r²SCAN", "program": "dft", "known_error": "On magnetic metals in our tests, it missed measured formation enthalpies by 0.08 eV per atom and volumes by 2% on average. Its competing phases and elements may have used any of our builds. Put on one zero, their energies agreed within 0.13 meV per atom in nine of ten, but about one magnetic run in fifty ended in another state."}, "notes": ["A learned potential took the relaxation's first steps, and DFT finished it. No distortion of lower symmetry was looked for, except any that an order of spins or orbitals brings, so the crystal may be unstable against one.", "The values with spin–orbit coupling rest on a further run, with no atom moved and the spins started along c. All the others leave it out.", "The hull is built from a list of measured and predicted phases of these elements, in the same method. Most of those were relaxed by a learned potential and then loosely by DFT, which in a few left the potential's cell as it was.", "In our tests the cohesive energies of 22 transition metals missed by 0.4 eV per atom on average, and a compound carries its elements' errors in proportion.", "The states at the Fermi level are averaged over about 0.1 eV.", "The formation energy is relative to ferromagnetic bcc Fe and grey Sn.", "A real form can lie above another if it is made at high pressure or temperature. DFT can also misrank two forms, as r²SCAN puts rutile above anatase, and hcp Co above bcc.", "r²SCAN puts the magnetic metals Cr, Fe and Co too low in energy beside many of their compounds, so one that has been made can seem unstable, most of all where that element is among its competing phases. In our tests, the formation energies of CoSb, Co₂P, Zr₂Co, HfCo₂, FeGe, FeSi and Cr₃Si lay about 0.1 to 0.2 eV per atom above measured ones, but those of Pt's alloys with Cr or Fe (CrPt₃, FePt, FePt₃ and Fe₃Pt) lay about as far below. r²SCAN puts grey tin, the reference for Sn, about 0.1 eV per atom too far below white tin, the metal (against the real difference in Mehl et al., arXiv:2010.07168). So a metal's formation energy can be about 0.1 eV too high for each Sn atom, as our fit to measured intermetallics also finds, with a wide scatter. That changes its energy above the hull only where elemental Sn is a competing phase.", "r²SCAN can give a metal moments that are too large, or that the real one lacks, and can choose the wrong order."], "values": {"formation_energy_eV_per_atom": 0.092, "energy_above_hull_meV_per_atom": 92, "cohesive_energy_eV_per_atom": 4.22, "band_gap_eV": 0.0, "states_at_fermi_level_per_eV_per_atom": 0.39, "unenhanced_sommerfeld_coefficient_mJ_per_K2_per_mol_of_atoms": 0.93, "density_g_per_cm3": 8.49, "volume_Å3_per_atom": 13.99, "magnetic_order": "ferromagnetic", "kind_of_order_is_decided_in_this_method": true, "net_moment_μB_per_formula_unit": 7.93, "formation_energy_with_spin_orbit_eV_per_atom": 0.092, "band_gap_with_spin_orbit_eV": 0.0, "states_at_fermi_level_with_spin_orbit_per_eV_per_atom": 0.41, "dimensions_of_bonding": 3, "is_polar": false, "nearest_neighbours_Å": {"Fe–Fe": 2.7, "Fe–Sn": 2.7}, "neighbours": {"Fe": "8 Fe at 2.70 Å and 4 Sn at 2.70 Å [cuboctahedron]", "Sn": "12 Fe at 2.70 Å [cuboctahedron]"}, "shortest_distances_of_other_pairs_Å": {"Sn–Sn": 3.83}, "lowest_mixture_of_other_formulas": [{"formula": "Fe", "share_of_atoms": 0.75}, {"formula": "Sn", "share_of_atoms": 0.25}], "energy_above_that_mixture_meV_per_atom": 92}, "measured": ["Measured on Fe3Sn (P63/mmc): saturation moment per atom 1.7 μB (single crystal, 2 K, SQUID magnetometry).", "Measured on Fe3Sn (P63/mmc): volume 13.98 Å³/atom (diffraction)."], "structure": {"cell": {"a": 3.825}, "sites": [["Fe", "3c", 0, 0.5, 0.5], ["Sn", "1a", 0, 0, 0]], "relaxed_in": "r²SCAN", "before_relaxation": {"source": "a calculated one from the Alexandria database", "space_group": "Pm-3m", "cell": {"a": 3.812}, "sites": [["Fe", "3c", 0, 0.5, 0.5], ["Sn", "1a", 0, 0, 0]]}}, "notes_on_the_results": {"notes": ["Another structure of this formula, a measured one (COD 1538363) in space group P6_3/mmc, lies 28 meV per atom below the crystal. That structure has a formation energy of 0.064 eV per atom and 14.2 Å³ per atom, and is listed with 8 atoms in its primitive cell. On its own mesh of k-points, that structure's gap is zero in r²SCAN.", "The relaxed crystal is itself among the listed phases, one from the Materials Project, and the Materials Project or the COD lists a sample in its space group."]}, "run_times": {"relaxation_and_ground_state": ["The learned potential PET-OMat, first guess at the structure, which DFT may not use (4 atoms): 13 s on 4 vCPUs (AMD EPYC).", "r²SCAN single point, 9 runs: from 5 s (4 atoms, 256 k-points, spin-polarised) to 17 s (8 atoms, 784 k-points, spin-polarised) on 4 vCPUs (AMD EPYC), summing to 78 s.", "r²SCAN single point, 2 runs (16 atoms, spin-polarised): 7 s (256 k-points, light settings) and 17 s (500 k-points) on 16 vCPUs (AMD EPYC).", "r²SCAN relaxation (4 atoms, 686 k-points, spin-polarised, 5 steps): 7 s on 4 vCPUs (AMD EPYC).", "r²SCAN relaxation, 4 runs (spin-polarised): from 10 s (4 atoms, 3,456 k-points, 4 steps) to 21 s (16 atoms, 196 k-points, 7 steps) on 16 vCPUs (AMD EPYC), summing to 53 s.", "r²SCAN single point with band energies (4 atoms, 3,456 k-points, bands at 140 k-points, spin-polarised): 13 s on 4 vCPUs (AMD EPYC).", "r²SCAN single point with density of states (4 atoms, 2,916 k-points, spin-polarised): 13 s on 4 vCPUs (AMD EPYC).", "r²SCAN+SOC single point with density of states (4 atoms, 2,916 k-points): 21 s on 16 vCPUs (AMD EPYC).", "Together these used 34 vCPU-minutes."]}}